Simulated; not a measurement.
{"formula": "Nb5Au4Si4", "space_group": "I4/m", "property": "relaxed structure and formation energy", "method": {"name": "r²SCAN", "program": "our DFT code", "known_error": "On alloys and other crystals with few anions or none in our tests, it missed measured formation enthalpies by 0.05 eV per atom and volumes by 1.5% on average. Its competing phases and elements may have used any of our builds. Put on one zero, their energies agreed within 0.13 meV per atom in nine of ten, but about one magnetic run in fifty ended in another state."}, "notes": ["A learned potential took the relaxation's first steps, and DFT finished it. No distortion of lower symmetry was looked for, except any that an order of spins or orbitals brings, so the crystal may be unstable against one.", "The values with spin–orbit coupling rest on a further run, with no atom moved. All the others leave it out. In our tests on six compounds, our DFT code and VASP differed by 0.01 eV per atom on average in the coupling's effect on the formation energy.", "The hull is built from a list of measured and predicted phases of these elements, in the same method. Most of those were relaxed by a learned potential and then loosely by DFT, which in a few left the potential's cell as it was.", "In our tests the cohesive energies of 22 transition metals missed by 0.4 eV per atom on average, and a compound carries its elements' errors in proportion.", "The states at the Fermi level are averaged over about 0.1 eV.", "A label such as Nb1 counts that element's sites, in the structure's order.", "The formation energy is relative to bcc Nb, fcc Au and diamond Si.", "Our list of phases has no other structure of this formula, so none was compared."], "values": {"formation_energy_eV_per_atom": -0.418, "energy_above_hull_meV_per_atom": 60, "cohesive_energy_eV_per_atom": 5.38, "band_gap_eV": 0.0, "states_at_fermi_level_per_eV_per_atom": 0.41, "unenhanced_sommerfeld_coefficient_mJ_per_K2_per_mol_of_atoms": 0.97, "density_g_per_cm3": 10.66, "volume_Å3_per_atom": 16.35, "magnetic_order": "none", "formation_energy_with_spin_orbit_eV_per_atom": -0.435, "band_gap_with_spin_orbit_eV": 0.0, "states_at_fermi_level_with_spin_orbit_per_eV_per_atom": 0.41, "dimensions_of_bonding": 3, "is_polar": false, "nearest_neighbours_Å": {"Au–Si": 2.48, "Nb–Si": 2.62}, "neighbours": {"Nb1": "4 Si at 2.62 Å and 8 Nb at 3.01 Å [distorted cuboctahedron]", "Nb2": "5 Si (2 at 2.62, 2 at 2.73 and 1 at 3.12 Å), 4 Au (2 at 2.95, 1 at 2.97 and 1 at 3.19 Å) and 4 Nb (2 at 3.01 and 2 at 3.36 Å)", "Au": "3 Si (2 at 2.48 and 1 at 2.53 Å), 4 Nb (2 at 2.95, 1 at 2.97 and 1 at 3.19 Å) and 4 Au at 2.96 Å", "Si": "3 Au (2 at 2.48 and 1 at 2.53 Å) and 6 Nb (3 at 2.62, 2 at 2.73 and 1 at 3.12 Å)"}, "shortest_distances_of_other_pairs_Å": {"Si–Si": 3.71}, "lowest_mixture_of_other_formulas": [{"formula": "Nb5Si3", "space_group": "I4/mcm", "share_of_atoms": 0.527, "formation_energy_eV_per_atom": -0.738, "structure_is_from": "the Materials Project"}, {"formula": "Au", "share_of_atoms": 0.308}, {"formula": "NbSi2", "space_group": "P6_422", "share_of_atoms": 0.165, "formation_energy_eV_per_atom": -0.535, "structure_is_from": "the Materials Project"}], "energy_above_that_mixture_meV_per_atom": 60}, "structure": {"cell": {"a": 10.693, "c": 3.718}, "sites": [["Nb", "2a", 0, 0, 0], ["Nb", "8h", 0.314, 0.3788, 0], ["Au", "8h", 0.1145, 0.6002, 0], ["Si", "8h", 0.0586, 0.2383, 0]], "relaxed_in": "r²SCAN", "before_relaxation": {"source": "a guess, made by putting other elements into another crystal's structure, and relaxing or resizing it with learned potentials", "space_group": "I4/m", "cell": {"a": 10.715, "c": 3.69}, "sites": [["Nb", "2a", 0, 0, 0], ["Nb", "8h", 0.3131, 0.3778, 0], ["Au", "8h", 0.1142, 0.5986, 0], ["Si", "8h", 0.0601, 0.2384, 0]]}}, "notes_on_the_results": {"notes": ["The relaxed crystal is itself among the listed phases, one built by analogy with a form of Nb₅Cu₄Si₄.", "No lower state came from starting with parallel or opposed spins."]}, "run_times": {"relaxation_and_ground_state": ["The learned potential PET-MAD, first guess at the structure, which DFT may not use (13 atoms): 12 s on 4 vCPUs (AMD EPYC).", "Our DFT code, r²SCAN single point, 6 runs (13 atoms): from 10 s (192 k-points, light settings) to 20 s (160 k-points, spin-polarised, light settings) on 4 vCPUs (Intel Xeon), summing to 87 s.", "Our DFT code, r²SCAN single point, 6 runs: from 8 s (13 atoms, 648 k-points) to 1.7 min (26 atoms, 96 k-points, spin-polarised, light settings) on 16 vCPUs, summing to 3.8 min.", "Our DFT code, r²SCAN relaxation (13 atoms, 180 k-points, 6 steps): 13 s on 16 vCPUs (Intel Xeon).", "Our DFT code, r²SCAN single point with band energies (13 atoms, 324 k-points, bands at 166 k-points): 14 s on 16 vCPUs (Intel Xeon).", "Our DFT code, r²SCAN single point with density of states (13 atoms, 81 k-points, 648-point k-mesh for the density of states): 15 s on 16 vCPUs (Intel Xeon).", "Our DFT code, r²SCAN+SOC single point with density of states (13 atoms, 81 k-points, 648-point k-mesh for the density of states): 15 s on 16 vCPUs (AMD EPYC).", "Together these used 82 vCPU-minutes."]}}